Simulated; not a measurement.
{"formula": "Sr2Rh4AgSn3", "space_group": "P-4m2", "property": "plasma frequency and Fermi velocity", "method": {"name": "r²SCAN", "program": "The DFT code and BoltzTraP2 26.3.1", "known_error": "In our tests on 28 metals, its plasma frequencies missed the measured ones by 13% in the median and were mostly too high, most of all in the magnets Fe and FeSn, at 1.7 and 2.6 times the measured."}, "notes": ["BoltzTraP2 interpolated the bands from 252 irreducible k-points. The sums over the Fermi surface are at 300 K, without spin–orbit coupling. The plasma frequency is Drude's, unscreened. All electrons are taken to have one mean free path λ, which isn't calculated. Correlations that make electrons heavier are left out."], "values": {"plasma_frequency_eV": 3.25, "rms_fermi_velocity_1e5_m_per_s": 4.78, "resistivity_times_mean_free_path_1e-16_ohm_m2": 22.7, "lowest_plasma_frequency_eV": 2.64, "highest_plasma_frequency_eV": 3.52, "resistivity_times_mean_free_path_along_best_axis_1e-16_ohm_m2": 19.4, "resistivity_times_mean_free_path_along_worst_axis_1e-16_ohm_m2": 34.2}, "structure": {"cell": {"a": 4.473, "c": 10.884}, "sites": [["Sr", "2g", 0, 0.5, 0.252], ["Rh", "1a", 0, 0, 0], ["Rh", "1b", 0.5, 0.5, 0], ["Rh", "2g", 0, 0.5, 0.6359], ["Ag", "1c", 0.5, 0.5, 0.5], ["Sn", "1d", 0, 0, 0.5], ["Sn", "2g", 0, 0.5, 0.8748]], "relaxed_in": "r²SCAN", "starting_structure": "a calculated one from the Alexandria database"}, "ground_state": {"method": "r²SCAN", "program": "dft", "energy_above_hull_meV_per_atom": 30, "magnetic_order": "none"}, "notes_on_the_results": {"notes": ["The plasma frequency is 3.52 eV in the ab plane and 2.64 along c, with a root mean square of 3.25. On their own k-mesh, these sums have 0.39 states per eV and atom at the Fermi level.", "The resistivity times λ is 19.4 × 10⁻¹⁶ Ω m² in the ab plane and 34.2 along c, with a harmonic mean of 22.7."]}, "run_times": {"this_property": ["r²SCAN single point with band energies (10 atoms, 196 k-points, bands at 50 k-points): 42 s on 4 vCPUs (Intel Xeon).", "r²SCAN single point with band energies, 4 runs (10 atoms, 196 k-points): from 14 s (bands at 105 k-points) to 41 s (bands at 320 k-points) on 16 vCPUs (AMD EPYC), summing to 1.9 min.", "BoltzTraP2, band interpolation and Boltzmann transport, 3 runs (10 atoms, 8 bands): from 4 s (50 irreducible k-points) to 4 s (252 irreducible k-points) on 4 vCPUs (AMD EPYC), summing to 12 s.", "Together these used 33 vCPU-minutes."]}}